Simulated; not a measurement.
{"series": "surface segregation, as the cover changes (dopant: Al; crystal: diamond; face: (001)-2×1)", "what_changes": "the cover", "about": "These values are gathered from the members' own records, and the series may have further members that aren't given here. A pair of members is compared in the methods that have both. The methods disagree on it if two put it in opposite orders, each by more than any stated margin, and it's otherwise too close to tell if one is within that margin. Signs are counted likewise. A percentage is null where the mean size is within the margin. Agreement between methods doesn't show that they're right.", "quantities": [{"quantity": "the segregation energy from a deep layer to the lowest site in the outermost layer of the atoms that it replaces, with any cover left in place, in eV", "methods_and_checks": ["Plane-wave PAW DFT on slabs in the DFT code, with no zero-point terms. The structures were relaxed with r²SCAN+rVV10, and any other method is a single point on those. This sort of step missed our check against measurements. Against 6 measured segregation enthalpies on Si(001) and Ge(001), r²SCAN+rVV10 was off by 0.29 eV on average (53% of their mean size), and too low in 4. On the same structures the error was 0.30 eV (53%) in HSE06-D3(BJ), 0.26 eV (47%) in rev-vdW-DF2, 0.28 eV (51%) in RPBE. Of 9 differences over 0.3 eV between those cases, r²SCAN+rVV10 had the right sign in 8, and was off by 0.39 eV (72%) on average. The references are all one laboratory's, from growth that may not have reached equilibrium, and no compound was checked. RPBE has no dispersion term, so can put a state that dispersion binds, as it does a large adsorbed molecule, far too high. The methods' agreement is therefore also counted without it. "], "members": [{"member": "H", "note": "Its own record lists a doubt.", "r²SCAN+rVV10": -5.37, "HSE06-D3(BJ)": -5.16, "rev-vdW-DF2": -5.3, "RPBE": -5.26}, {"member": "none", "note": "Its own record lists a doubt. The program warned of one of its states in rev-vdW-DF2 and RPBE.", "r²SCAN+rVV10": -6.39, "HSE06-D3(BJ)": -6.36, "rev-vdW-DF2": -6.13, "RPBE": -6.06}], "agreement": {"margin": 0.03, "all methods but RPBE": {"on_each_member's_sign": {"agree": 2, "disagree": 0}, "on_each_pair's_order": {"agree": 1, "disagree": 0}}, "all methods": {"on_each_member's_sign": {"agree": 2, "disagree": 0}, "on_each_pair's_order": {"agree": 1, "disagree": 0}}, "HSE06-D3(BJ) against r²SCAN+rVV10": {"on_each_member's_sign": {"agree": 2, "disagree": 0}, "on_each_pair's_order": {"agree": 1, "disagree": 0}, "mean_difference": 0.12, "mean_absolute_difference_as_percent_of_the_mean_size": 2.0, "mean_absolute_difference_in_changes_between_members_as_percent_of_their_mean_size": 17.6}, "rev-vdW-DF2 against r²SCAN+rVV10": {"on_each_member's_sign": {"agree": 2, "disagree": 0}, "on_each_pair's_order": {"agree": 1, "disagree": 0}, "mean_difference": 0.165, "mean_absolute_difference_as_percent_of_the_mean_size": 2.8, "mean_absolute_difference_in_changes_between_members_as_percent_of_their_mean_size": 18.6}, "RPBE against r²SCAN+rVV10": {"on_each_member's_sign": {"agree": 2, "disagree": 0}, "on_each_pair's_order": {"agree": 1, "disagree": 0}, "mean_difference": 0.22, "mean_absolute_difference_as_percent_of_the_mean_size": 3.7, "mean_absolute_difference_in_changes_between_members_as_percent_of_their_mean_size": 21.6}}}, {"quantity": "the segregation energy from a deep layer to the lowest site in the second outermost layer of the atoms that it replaces, with any cover left in place, in eV", "methods_and_checks": ["Plane-wave PAW DFT on slabs in the DFT code, with no zero-point terms. The structures were relaxed with r²SCAN+rVV10, and any other method is a single point on those. This sort of step missed our check against measurements. Against 6 measured segregation enthalpies on Si(001) and Ge(001), r²SCAN+rVV10 was off by 0.29 eV on average (53% of their mean size), and too low in 4. On the same structures the error was 0.30 eV (53%) in HSE06-D3(BJ), 0.26 eV (47%) in rev-vdW-DF2, 0.28 eV (51%) in RPBE. Of 9 differences over 0.3 eV between those cases, r²SCAN+rVV10 had the right sign in 8, and was off by 0.39 eV (72%) on average. The references are all one laboratory's, from growth that may not have reached equilibrium, and no compound was checked. RPBE has no dispersion term, so can put a state that dispersion binds, as it does a large adsorbed molecule, far too high. The methods' agreement is therefore also counted without it. "], "members": [{"member": "H", "note": "Its own record lists a doubt.", "r²SCAN+rVV10": -3.47, "HSE06-D3(BJ)": -3.36, "rev-vdW-DF2": -3.31, "RPBE": -3.27}, {"member": "none", "note": "Its own record lists a doubt. The program warned of one of its states in rev-vdW-DF2 and RPBE.", "r²SCAN+rVV10": -4.8, "HSE06-D3(BJ)": -4.69, "rev-vdW-DF2": -4.61, "RPBE": -4.61}], "agreement": {"margin": 0.03, "all methods but RPBE": {"on_each_member's_sign": {"agree": 2, "disagree": 0}, "on_each_pair's_order": {"agree": 1, "disagree": 0}}, "all methods": {"on_each_member's_sign": {"agree": 2, "disagree": 0}, "on_each_pair's_order": {"agree": 1, "disagree": 0}}, "HSE06-D3(BJ) against r²SCAN+rVV10": {"on_each_member's_sign": {"agree": 2, "disagree": 0}, "on_each_pair's_order": {"agree": 1, "disagree": 0}, "mean_difference": 0.11, "mean_absolute_difference_as_percent_of_the_mean_size": 2.7, "mean_absolute_difference_in_changes_between_members_as_percent_of_their_mean_size": 0.0}, "rev-vdW-DF2 against r²SCAN+rVV10": {"on_each_member's_sign": {"agree": 2, "disagree": 0}, "on_each_pair's_order": {"agree": 1, "disagree": 0}, "mean_difference": 0.175, "mean_absolute_difference_as_percent_of_the_mean_size": 4.2, "mean_absolute_difference_in_changes_between_members_as_percent_of_their_mean_size": 2.3}, "RPBE against r²SCAN+rVV10": {"on_each_member's_sign": {"agree": 2, "disagree": 0}, "on_each_pair's_order": {"agree": 1, "disagree": 0}, "mean_difference": 0.195, "mean_absolute_difference_as_percent_of_the_mean_size": 4.7, "mean_absolute_difference_in_changes_between_members_as_percent_of_their_mean_size": 0.8}}}]}